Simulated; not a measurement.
{"formula": "HoCr2Si2", "space_group": "I4/mmm", "property": "magnetic moments under pressure", "method": {"name": "r²SCAN, from cells of slightly less and more volume with the shape and atoms relaxed, at 0 K", "program": "our DFT code", "known_error": "In our tests of r²SCAN on three strongly magnetic metals, the net moment's fall with pressure was within 12% of the measured one in two of them, but three times too small in YFe₂, and in 29 crystals whose d ln m/d ln V was 1 or more, another meta-GGA found no magnetic order in half, and typically differed by a factor of two in the rest; none of those tests used our PAW files with 4f in the core."}, "notes": ["r²SCAN can give V, Cr or Mn moments that are too large, or that the real metal lacks, and may then make it far too soft. In one test, on ten metals in which a third or more of the atoms were of those elements and had at least 1 μB, three bulk moduli were 24 to 43% below the measured ones, and the rest within 18%.", "The remaining notes are on the crystal's structure and ground state.", "Ho is calculated as trivalent, with its 4f electrons held in the core, so their moment and levels are left out. Its PAW file is pslibrary's, regenerated with an added f projector that was set by agreement with VASP.", "r²SCAN can give a metal moments that are too large, or that the real one lacks, and can choose the wrong order.", "r²SCAN's large moments on Cr made several metals' volumes over 5% too large in our tests."], "structure": {"cell": {"a": 3.957, "c": 10.677}, "sites": [["Ho", "2a", 0, 0, 0], ["Cr", "4d", 0, 0.5, 0.25], ["Si", "4e", 0, 0, 0.389]], "relaxed_in": "r²SCAN", "starting_structure": "a measured one from the Crystallography Open Database"}, "values": {"log_moment_slope_with_log_volume": 1.12, "hydrostatic_bulk_modulus_GPa": 103}, "ground_state": {"method": "r²SCAN", "program": "our DFT code", "energy_above_hull_meV_per_atom": 0, "magnetic_order_without_4f_moments": "antiferromagnetic"}, "notes_on_the_results": {"notes": ["With 2% less and more volume (steps of 0.02 in ln V), and the shape and atoms relaxed, in the same magnetic order, the pressure changes by +2.15 and −1.97 GPa, which is a bulk modulus of 103 GPa. Each 1% of volume changes a by 0.37% and c by 0.26%.", "The integral of the spin density's size, which is 1.40 μB per atom, changes by −2.30% when squeezed and by +2.20% when stretched, so d ln m/d ln V is 1.12."]}, "run_times": {"this_property": ["Our DFT code, r²SCAN relaxation in a fixed cell, 5 runs (5 atoms, 1,125 k-points, spin-polarised): from 12 s (1 step) to 20 s (3 steps) on 16 vCPUs (AMD EPYC), summing to 78 s."]}}